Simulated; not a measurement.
{"formula": "GaAl3P4", "space_group": "P-43m", "property": "a dopant's or impurity's charge states, levels and formation energy", "of": {"defect": "Ge on Ga's site"}, "series": ["Guests on Ga's site in GaAl3P4 (P-43m)", "Ge on Ga's site in different crystals"], "results": {"r²SCAN": {"method": {"name": "r²SCAN supercell at one k-point, searched from several starting structures in PBEsol, corrected for its size, and set against HSE06's band edges, with the energies of the states that are stable or nearly so from a larger supercell of 96 atoms", "program": "VASP 6.6.1 for the supercells and the alignment of the band edges, and our DFT code for the host's permittivities, gap in HSE06 and competing phases, with our own scripts for the search, the relaxations and the size correction", "known_error": "As it's run here, 16 levels of single donors were 0.12 eV from measured ones on average, or 39% of their mean depth. It gave no value for 4 more, which may be the harder ones. The tests of the method as it's run here weren't blind: the calculation, and our rules for which values count, were refined after results on those cases had been seen, though nothing was fitted to them. With earlier builds and no larger supercell, a blind test missed our pass mark on 20 donors, whose depths were 0.15 eV from measured ones on average (75% of the mean depth). Formation energies were checked only for 8 interstitial 3d metals in Si, and were 0.43 eV (16%) from measured ones on average, and mostly too low.", "formation_energies": "They are VASP's, all shifted by under 0.01 eV, which is our DFT code's difference from it on single points at a charge of +1, each with its own elements. That is because VASP's PAW files here are lighter."}, "values": {"host_band_gap_in_HSE06_eV": 2.31, "stable_charges": [1, 0], "further_charges_may_be_stable": true, "transition_levels": [{"charges": "+1/0", "above_valence_band_eV": null, "below_conduction_band_eV": null}], "formation_energy_with_fermi_level_at_valence_band_top_eV": {"+1": -1.13, "0": null, "-1": 3.28}, "formation_energy_with_fermi_level_in_mid_gap_eV": 0.02, "growth_for_these_energies": {"favours_the_defect": "most", "chemical_potentials_from_elements_at_0_K_eV": {"Ge": 0.0, "Ga": -1.0}, "in_equilibrium_with": ["solid GeP from the Materials Project", "solid GaP from the Materials Project"]}, "unpaired_electrons": {"+1": 0, "0": 1}}, "bader_charges": {"method": "Bader's partition of r²SCAN's density in our DFT code, on VASP's structures and spins, in units of e. They are usually much smaller than formal charges.", "by_the_cell's_charge": {"+1": {"guest": 0.79, "atom_that_it_replaces": 0.93, "nearest_neighbours": [{"element": "P", "count": 4, "mean_charge": -1.7, "in_the_perfect_crystal": -1.89}]}}}, "second_code": {"method": "Our DFT code repeated the stable states in r²SCAN as single points on VASP's structures and spins, with its own PAW files and its own energies of the elements. It then searched each for a lower electronic state, with the spin free and the atoms held. The structures, the band edges, any change in a larger supercell and any hydrogen-like estimate are taken from the first calculation, so those aren't checked. For a localised carrier only the closed shell at its structure was repeated, since its energy is taken from that.", "formation_energy_from_the_elements_in_mid_gap": {"VASP_eV": 1.03, "dft_eV": 1.03, "difference_as_percent": 0.0}, "search_by_charge": {"+1": "It found no state more than 0.05 eV lower."}}}, "HSE06": {"method": {"name": "HSE06 supercell at one k-point, with the atoms relaxed from where r²SCAN left them after a search in PBEsol, and corrected for its size, with r²SCAN's changes of energy in a larger supercell of 96 atoms", "program": "Our DFT code, after the semilocal runs in VASP 6.6.1, with our own scripts for the search, the relaxations and the size correction", "known_error": "As it's run here, 19 levels of single donors were 0.10 eV from measured ones on average, or 32% of their mean depth. It gave no value for 1 more, which may be the harder ones. The tests of the method as it's run here weren't blind: the calculation, and our rules for which values count, were refined after results on those cases had been seen, though nothing was fitted to them. With an earlier build of VASP, no larger supercell and the atoms held, a blind test missed our pass mark on 20 donors, whose depths were 0.13 eV from measured ones on average (59% of the mean depth)."}, "values": {"host_band_gap_eV": 2.31, "stable_charges": [1, 0], "further_charges_may_be_stable": true, "transition_levels": [{"charges": "+1/0", "above_valence_band_eV": 2.13, "below_conduction_band_eV": 0.18}]}}, "DD-RSH-CAM": {"method": {"name": "DD-RSH-CAM supercell at one k-point, with the atoms relaxed from where r²SCAN left them after a search in PBEsol, and corrected for its size, with r²SCAN's changes of energy in a larger supercell of 96 atoms", "program": "Our DFT code, after the semilocal runs in VASP 6.6.1, with our own scripts for the search, the relaxations and the size correction", "known_error": "As it's run here, 20 levels of single donors were 0.15 eV from measured ones on average, or 50% of their mean depth, and mostly too deep. The tests of the method as it's run here weren't blind: the calculation, and our rules for which values count, were refined after results on those cases had been seen, though nothing was fitted to them. With an earlier build of VASP, no larger supercell and the atoms held, a blind test missed our pass mark on 17 donors, whose depths were 0.19 eV from measured ones on average (79% of the mean depth)."}, "values": {"host_band_gap_eV": 2.46, "stable_charges": [1, 0], "further_charges_may_be_stable": true, "transition_levels": [{"charges": "+1/0", "above_valence_band_eV": null, "below_conduction_band_eV": null}]}}}, "formation_energy_from_the_elements_in_mid_gap": {"about": "The guest comes from its element at 0 K, and any atom that it replaces returns to its own, so no compound limits their chemical potentials. The Fermi level is in the middle of HSE06's gap, and each method has its own lowest charge there. The elements have r²SCAN's structures and magnetic orders in each method, but for weak moments and moves worth under 0.05 eV, and any change that r²SCAN found in a larger supercell is added in each. Unless it's noted otherwise, the r²SCAN and rev-vdW-DF2 values are VASP's, shifted by our DFT code's difference from it on single points in r²SCAN. The HSE06 value comes from the same code and supercells as its levels, with no dispersion forces. The rev-vdW-DF2 value comes from single points in VASP on r²SCAN's structures and spins, at each charge within 0.5 eV of the lowest in r²SCAN. HSE06's and rev-vdW-DF2's formation energies haven't been checked against measurements.", "r²SCAN": {"program": "VASP, shifted towards our DFT code", "charge": 1, "energy_eV": 1.03}, "HSE06": {"program": "our DFT code", "charge": 1, "energy_eV": 1.0, "by_charge_with_fermi_level_at_valence_band_top_eV": {"+1": -0.15, "0": 1.98}}, "rev-vdW-DF2": {"program": "VASP, shifted towards our DFT code", "charge": 1, "energy_eV": 0.9}, "agreement": {"on_the_sign": "they agree", "spread_eV": 0.13, "spread_as_percent_of_the_mean_size": 13}}, "explaining_quantities": {"about": "These are for the first supercell, and the charges that came out stable, except those whose energy is only an estimate. Each functional relaxes from the last one's structure, and stops once it's predicted to gain under 8 meV more (16 in r²SCAN, after its first step), so distances may be a few hundredths of an Å off its own minimum, or still the last one's. One k-point can split bonds that should be equal, by as much as 6% for a soft centre in a narrow gap, and so a splitting of that size doesn't show a real distortion. A guest's move off its site may be false too. Orbitals are Kohn–Sham ones at the supercell's one k-point, which misses the band edges, and count from that functional's own valence-band top with no correction for the cell's charge, so they aren't transition levels. The nearest atoms needn't all be bonded.", "host_band_edges_on_r²SCAN's_structure_with_the_mean_potentials_aligned": {"r²SCAN": {"valence_band_top_eV": 0.0, "conduction_band_bottom_eV": 1.94}, "HSE06": {"valence_band_top_eV": -0.29, "conduction_band_bottom_eV": 2.02}}, "host_static_permittivity_in_r²SCAN_principal_values": [10.0, 10.0, 10.0], "r²SCAN": {"moments_and_shares": "within VASP's atomic spheres", "nearest_atoms_of_the_replaced_atom_Å": {"P": [2.37, 2.37, 2.37, 2.37]}, "by_charge": {"+1": {"no_atom_moved_in_this_functional": true, "nearest_atoms_Å": {"P": [2.35, 2.35, 2.35, 2.36]}, "guest_off_its_site_Å": 0.0, "largest_move_of_a_host_atom_Å": 0.03, "the_cell's_moment_μB": 0, "highest_filled_orbital": {"eV": -0.57, "percent_on_the_guest": 0}, "lowest_empty_orbital": {"eV": 2.01, "percent_on_the_guest": 28}}, "0": {"is_settled": false, "nearest_atoms_Å": {"P": [2.45, 2.46, 2.46, 2.46]}, "guest_off_its_site_Å": 0.0, "largest_move_of_a_host_atom_Å": 0.09, "percent_of_the_trapped_carrier_on_the_guest": 32}}}, "HSE06": {"moments_and_shares": "Hirshfeld's and Voronoi's, in our DFT code", "nearest_atoms_of_the_replaced_atom_Å": {"P": [2.37, 2.37, 2.37, 2.37]}, "by_charge": {"+1": {"no_atom_moved_in_this_functional": true, "nearest_atoms_Å": {"P": [2.35, 2.35, 2.35, 2.36]}, "guest_off_its_site_Å": 0.0, "largest_move_of_a_host_atom_Å": 0.03, "the_cell's_moment_μB": 0, "highest_filled_orbital": {"eV": -0.61, "percent_on_the_guest": 0}, "lowest_empty_orbital": {"eV": 2.46, "percent_on_the_guest": 9}}, "0": {"nearest_atoms_Å": {"P": [2.4, 2.4, 2.4, 2.4]}, "guest_off_its_site_Å": 0.0, "largest_move_of_a_host_atom_Å": 0.03, "the_cell's_moment_μB": 1, "moment_on_the_guest_μB": 0.12, "highest_filled_orbital": {"eV": 2.09, "percent_on_the_guest": 12}, "lowest_empty_orbital": {"eV": 2.52, "percent_on_the_guest": 9}}}}, "DD-RSH-CAM": {"moments_and_shares": "Hirshfeld's and Voronoi's, in our DFT code", "nearest_atoms_of_the_replaced_atom_Å": {"P": [2.38, 2.38, 2.38, 2.38]}, "by_charge": {"+1": {"nearest_atoms_Å": {"P": [2.35, 2.35, 2.35, 2.35]}, "guest_off_its_site_Å": 0.01, "largest_move_of_a_host_atom_Å": 0.04, "the_cell's_moment_μB": 0, "highest_filled_orbital": {"eV": -0.6, "percent_on_the_guest": 0}, "lowest_empty_orbital": {"eV": 2.67, "percent_on_the_guest": 8}}}}}, "structure": {"host": {"relaxed_in": "r²SCAN", "relaxed_by": "our DFT code", "cell": {"a": 5.473}, "sites": [["Ga", "1a", 0, 0, 0], ["Al", "3c", 0, 0.5, 0.5], ["P", "4e", 0.2502, 0.2502, 0.2502]], "starting_structure": "an ordered model of a disordered alloy, made by putting other elements into a structure from the Materials Project or the Crystallography Open Database and relaxing it with the learned potential PET-OMat"}, "defect_in_r²SCAN": {"supercell_vectors_Å": [[-5.473, -5.473, 5.473], [-5.473, 5.473, 5.473], [-5.473, 0.0, -10.945]], "the_16_nearest_atoms_from_the_guest_by_charge_Å": {"+1": [["P", 1.36, 1.36, 1.36], ["P", -1.36, -1.36, 1.36], ["P", -1.36, 1.36, -1.36], ["P", 1.36, -1.36, -1.36], ["Al", 0.03, -2.74, 2.74], ["Al", -0.03, -2.74, -2.74], ["Al", -2.74, -2.74, -0.03], ["Al", 2.75, -2.74, 0.03], ["Al", -0.02, 2.74, 2.74], ["Al", 0.02, 2.74, -2.75], ["Al", -2.74, 0.03, 2.75], ["Al", 2.75, -0.03, 2.74], ["Al", -2.75, 2.74, 0.02], ["Al", 2.75, 2.74, -0.02], ["Al", -2.75, -0.03, -2.75], ["Al", 2.75, 0.03, -2.75]], "0, not settled": [["P", -1.42, -1.41, 1.41], ["P", -1.42, 1.42, -1.41], ["P", 1.41, 1.42, 1.42], ["P", 1.42, -1.42, -1.42], ["Al", 2.74, 0.01, -2.74], ["Al", -2.75, 0.01, 2.74], ["Al", -0.01, -2.74, -2.75], ["Al", 0.0, 2.75, -2.74], ["Al", 2.74, 2.75, 0.0], ["Al", 0.0, -2.74, 2.75], ["Al", 2.74, 0.0, 2.75], ["Al", -0.01, 2.75, 2.75], ["Al", -2.75, 0.0, -2.75], ["Al", 2.75, -2.75, 0.01], ["Al", -2.75, 2.75, 0.01], ["Al", -2.76, -2.75, 0.0]]}}}, "notes": {"on all the methods": ["Charges from +1 to −1 were calculated, in a supercell of 48 atoms whose images lie 9.5 Å apart. There, at one mean-value k-point, away from Γ, VASP relaxed 21 defect structures with PBEsol, and then, with r²SCAN, the best at each charge that the defect held. A relaxation stops, often at its first step in the second functional, once it is predicted to gain under 4 meV more in the first or 8 meV in the second (16 after its first step), and that gain is counted. One that runs out of steps may have up to 50 meV left. The size correction (after Kumagai and Oba) uses a static permittivity of 10.0. Of the structures in PBEsol, 12 began from random distortions, at charges of +1, 0 and −1. Where PBEsol left other forms near the best there, the lowest few were relaxed in r²SCAN too. That stage found no clearly lower state that is counted.", "Only the nearest neighbours are listed, so longer bonds may be left out.", "Every value leaves out spin–orbit coupling, which in r²SCAN narrows the host's gap by 0.02 eV (1%).", "The host was relaxed with its symmetry kept. On a coarser k-mesh that both codes took, VASP's gap with the supercell's PAW files differs from our DFT code's in HSE06 by +0.003 eV (+0.1%), and in DD-RSH-CAM by +0.009 eV (+0.4%).", "DD-RSH-CAM's share of exact exchange comes from the electronic permittivity in r²SCAN, and wasn't made self-consistent. Fitted to the screening in the random-phase approximation on r²SCAN's bands, its inverse range is 1.24 Å⁻¹.", "The search can still miss a lower structure. In 91 settled defects of a random sample, twelve further random starting structures at each charge that they held lowered the least energy at some Fermi level by over 0.1 eV in 11, in r²SCAN's first supercell. The median of those falls was 0.4 eV (17% of the gap), and the largest 1.9 eV. Counting unstable charges too, 27 of 424 states fell by over 0.1 eV. This record's values include no such further random structures.", "To scale any error here, 0.1 eV is 4.3% of this crystal's gap in HSE06. The tests and other runs of ours that the methods' notes cite mostly used earlier builds of the programs."], "on r²SCAN": ["Aligned by the mean electrostatic potential, HSE06's valence-band top lies 0.29 eV below r²SCAN's, and its conduction-band bottom 0.08 eV above r²SCAN's, whose gap is 1.94 eV with the supercell's settings. Unless it is said below, a deep level stays put while those edges move, so its depth changes by that edge's shift.", "With r²SCAN, VASP also relaxed the states that are stable or nearly so in a larger supercell, of 96 atoms whose images lie 13.4 Å apart, and corrected them likewise. That changed their energies by 0.00 eV at +1, −0.05 eV at 0, −0.02 eV at 0 with the electron trapped and −0.10 eV at −1. The results include those changes, while the structures and the relaxation that follows a capture are the first cell's. Any other charge takes the change of the nearest one that was repeated without a trapped carrier. Counting from the valence-band top, the first cell alone gave (+1/0) at 1.95 eV. Not all of that is settled.", "It isn't known whether the defect can turn negative.", "At a charge of +1, it has 4 P at 2.35 Å, where Ga had 4 P at 2.37 Å. At a charge of 0 the defect has the localised electron. 32% of its orbital is on one Ge, with 42% in all on four P nearby. The Ge's 4 bonds to P, of 2.35 Å, lengthen by 0.10 Å.", "These energies put the crystal 3 meV per atom above its competing phases of other formulas, which is within the functional's error, so it is taken as level with them, which narrows the chemical potentials' range or fixes them.", "The following capture's numbers are only for information, and aren't settled, since the energy of one of its two charges isn't. At a charge of 0 the defect can capture a hole from the valence-band top, which frees 1.93 eV. The atoms then move, by 1.3 amu^½ Å in mass-weighted distance, and give 0.31 eV to phonons, so the emission peaks at 1.61 eV. Of that relaxation, 0.05 eV is the correction for the cell's size, mostly for the ions' polarisation beyond it. The motion and its forces are only those within the cell. By the forces that set off that motion, the phonons' mean energy is 42 meV, and so the Huang–Rhys factor is 7.5. That makes the band 0.27 eV wide at half its height in the cold, and 0.33 eV at 300 K. The two states' parabolas cross 2.1 eV up, which is the classical barrier to capture without light. Any error in HSE06's gap passes into these energies.", "At a charge of 0 the electron is loosely trapped. In our tests such ones came out up to 1.1 eV deeper than in HSE06, so that charge's energy and levels aren't settled.", "These numbers aren't settled, and are only for information. With the Fermi level at the valence-band top, the formation energy came out at 0.80 eV at a charge of 0. A localised carrier's energy is from an orbital of the distorted cell without it, and moves with its band edge from r²SCAN to HSE06. Counted from the valence-band top, the runs put the level (+1/0) at 1.93 eV.", "With the Fermi level less than 1.13 eV above the valence-band top its energy is below zero, so it would form until it had pushed the Fermi level back.", "The chemical potentials rest on energies at 0 K in r²SCAN, by our DFT code, of the elements, the host and any competing phases, each relaxed within its symmetry and searched for lower magnetic states in small cells. Those phases were picked from lists of known and predicted crystals by earlier calculations and learned potentials' estimates, so one may have been missed. Unmeasured cells that seem to be only the host with a little of the guest weren't counted.", "The formation energy depends only on the difference between the two chemical potentials, and other pairs may give the same."], "on HSE06": ["Our DFT code then relaxed the perfect cell and four of the defect's structures in HSE06, on the same lattice. The perfect cell's atoms hardly moved. The valence-band top and the gap of 2.31 eV are HSE06's by our DFT code for the crystal's own cell, whose atoms were relaxed likewise, but on a k-mesh and with its symmetry kept. That hardly changed the gap.", "At each structure's end our DFT code searched for a lower electronic state, with the net spin free. The atoms were held in that search, so it can miss a state that is lower only once they have moved. For the states that count it found none more than 0.03 eV lower.", "With r²SCAN, VASP also relaxed the states that are stable or nearly so in a larger supercell, of 96 atoms whose images lie 13.4 Å apart, and corrected them likewise. That changed their energies by 0.00 eV at +1, −0.02 eV at 0 and −0.10 eV at −1. HSE06 wasn't run in that cell, and its energies at those charges are given the same changes. Any other charge takes the change of the nearest one that was repeated without a trapped carrier. Where its own electron is spread and not trapped, that state takes the change of the one without it.", "No negative state was found to be stable in the gap (but no starting structure put a second electron into the first one's distortion).", "Counting from the valence-band top, the study from r²SCAN's energies, in the same gap, has (+1/0) at 1.93 eV. That study's energy at a charge of 0 isn't plain r²SCAN's, whose self-interaction tends to spread a carrier. The trapped electron's energy is taken from its orbital, as calculated in the same structure without that carrier. Not all of that study's levels are settled.", "At a charge of +1, it has 4 P at 2.35 Å, where Ga had 4 P at 2.37 Å. At a charge of 0, with one unpaired electron and 44% of the atoms' spin on one Ge and four P, it has 4 P at 2.40 Å, where Ga had 4 P at 2.37 Å.", "The defect's own relaxation in HSE06 gained 0.00 eV at +1, 0.04 eV at 0 and 0.01 eV at −1. With self-interaction taken out, the study in r²SCAN traps an electron 0.38 eV from the conduction-band bottom, at a charge of 0. Methods can differ by half an eV or more on such a carrier, even on one structure.", "Of that relaxation, 0.05 eV is the correction for the cell's size, mostly for the ions' polarisation beyond it. The motion and its forces are only those within the cell. By the forces that set off that motion, the phonons' mean energy is 45 meV, and so the Huang–Rhys factor is 3.0. That makes the band 0.19 eV wide at half its height in the cold, and 0.22 eV at 300 K. The two states' parabolas cross 7.2 eV up, which is the classical barrier to capture without light. Any error in HSE06's gap passes into these energies. Stiff modes rule the phonons' mean energy, so the Huang–Rhys factor is a lower bound. This hybrid's light, as it's calculated here, wasn't checked against measurement."], "on DD-RSH-CAM": ["Our DFT code then relaxed the perfect cell and four of the defect's structures in DD-RSH-CAM, on the same lattice. The perfect cell's atoms moved by up to 0.01 Å, which gained 0.01 eV, and the defect's structures were given the same moves beforehand. The valence-band top and the gap of 2.46 eV are DD-RSH-CAM's by our DFT code for the crystal's own cell, whose atoms were relaxed likewise, but on a k-mesh and with its symmetry kept. That widened the gap by 0.01 eV. DD-RSH-CAM's share of exact exchange falls from 100% at short range to 13% at long range, which is the inverse of the crystal's electronic permittivity, and is half way between at 0.4 Å.", "At each structure's end our DFT code searched for a lower electronic state, with the net spin free. The atoms were held in that search, so it can miss a state that is lower only once they have moved. For the states that count it found none more than 0.03 eV lower.", "With r²SCAN, VASP also relaxed the states that are stable or nearly so in a larger supercell, of 96 atoms whose images lie 13.4 Å apart, and corrected them likewise. That changed their energies by 0.00 eV at +1, −0.02 eV at 0 and −0.10 eV at −1. DD-RSH-CAM wasn't run in that cell, and its energies at those charges are given the same changes. Any other charge takes the change of the nearest one that was repeated without a trapped carrier. Where its own electron is spread and not trapped, that state takes the change of the one without it.", "As the Fermi level rises through the gap, the defect's charge goes from +1 to 0. (+1/0) isn't settled: at a charge of 0, the study in r²SCAN, with self-interaction taken out, traps its electron, and the hybrid binds it less than that study does, and by under 0.6 eV if at all, starting from a structure from that study. Whatever that state's energy, the charges +1 and −1 cross 2.38 eV above the valence-band top and 0.09 eV below the conduction-band bottom, so the donor level is at least that deep. It isn't known whether the defect can turn negative.", "Counting from the valence-band top, the study from r²SCAN's energies, in HSE06's gap of 2.3 eV, has (+1/0) at 1.93 eV. That puts (+1/0) 0.38 eV below HSE06's conduction-band bottom. That study's energy at a charge of 0 isn't plain r²SCAN's, whose self-interaction tends to spread a carrier. The trapped electron's energy is taken from its orbital, as calculated in the same structure without that carrier. Not all of that study's levels are settled.", "At a charge of +1, it has 4 P at 2.35 Å, where Ga had 4 P at 2.38 Å.", "The defect's own relaxation in DD-RSH-CAM gained 0.00 eV at +1 and 0.01 eV at −1. With self-interaction taken out, the study in r²SCAN traps an electron 0.38 eV from the conduction-band bottom, at a charge of 0. Methods can differ by half an eV or more on such a carrier, even on one structure.", "These further numbers aren't settled. A state at a charge of 0 isn't counted, since a carrier is bound less than in r²SCAN with its self-interaction taken out. If it is counted, then by DD-RSH-CAM's own states, at +1, 0 and −1, (+1/0) lies 0.19 eV below the conduction-band bottom. The energy of so spread an electron depends on the cell. At its one k-point, the perfect crystal's lowest empty level lies 0.46 eV above the conduction-band bottom, and the electron gains up to 0.24 eV by exchange with itself.", "No starting structure put a second electron into the first one's distortion, so a state with two may lie lower than any here, which would deepen its level or add one."]}, "run_times": ["HSE06 single point, with a search for lower states, in our DFT code, 2 runs (48 atoms): 61 to 111 s each on 8 vCPUs (AMD EPYC, Intel Xeon).", "HSE06 relaxation, with a search for lower states, in our DFT code, 5 runs (48 atoms): 26 to 300 s each on 8 vCPUs (AMD EPYC, Intel Xeon).", "HSE06 band edges of the host in our DFT code (8 atoms): 6 s on 16 vCPUs (AMD EPYC).", "HSE06 relaxation of the host's own cell in our DFT code (8 atoms): 13 s on 8 vCPUs (AMD EPYC).", "HSE06 band edges of the host in our DFT code (8 atoms): 11 s on 8 vCPUs (AMD EPYC).", "DD-RSH-CAM single point, with a search for lower states, in our DFT code (48 atoms): 70 s on 8 vCPUs (AMD EPYC).", "DD-RSH-CAM relaxation, with a search for lower states, in our DFT code, 5 runs (48 atoms): 40 to 547 s each on 8 vCPUs (AMD EPYC, Intel Xeon).", "DD-RSH-CAM band edges of the host in our DFT code (8 atoms): 5 s on 16 vCPUs (AMD EPYC).", "DD-RSH-CAM relaxation of the host's own cell in our DFT code (8 atoms): 17 s on 8 vCPUs (AMD EPYC).", "DD-RSH-CAM band edges of the host in our DFT code (8 atoms): 25 s on 8 vCPUs (Intel Xeon).", "HSE06 single point of a reference in our DFT code, 2 runs (2 to 4 atoms): 16 to 23 s each on 8 vCPUs (AMD EPYC).", "r²SCAN single point, with a search for lower states, in our DFT code, 3 runs (48 atoms): 26 to 67 s each on 8 vCPUs (AMD EPYC, Intel Xeon).", "r²SCAN single point of a reference in our DFT code, 2 runs (2 to 4 atoms): 4 to 6 s each on 8 vCPUs (AMD EPYC)."]}